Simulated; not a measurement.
{"formula": "CsSbBr6", "space_group": "C2/m", "property": "effective masses", "method": {"name": "r²SCAN+rVV10 without spin–orbit coupling or phonons, as the bare bands' conductivity masses, averaged over each edge's carriers at 300 K", "program": "The DFT code and BoltzTraP2 26.3.1"}, "notes": ["A carrier's mass is the harmonic mean over directions.", "The distance to the next band is the least at one k-point, among the states within 0.1 eV of the edge.", "Coordinates of k are in the reciprocal axes of the conventional cell."], "caution": "Some of these results are doubtful; see the notes after them.", "structure": {"cell": {"a": 10.115, "b": 10.019, "c": 7.14, "beta": 124.82}, "sites": [["Cs", "2a", 0, 0, 0], ["Sb", "2b", 0, 0.5, 0], ["Br", "4i", 0.1944, 0, 0.6763], ["Br", "8j", 0.0438, 0.3207, 0.7834]], "relaxed_in": "r²SCAN+rVV10", "starting_structure": "a calculated one from the Alexandria database"}, "values": {"electron_mass_mₑ": 0.51, "electron_masses_by_direction_mₑ": {"at 19° from the normal to the ab plane": 0.33, "along b": 0.67, "at 19° from a": 0.74}, "electron_density_of_states_mass_mₑ": 0.51, "effective_density_of_conduction_states_at_300_K_per_cm3": 9.1e+18, "conduction_bottom_at": "Γ", "distance_to_the_next_conduction_band_eV": 3.77, "hole_mass_mₑ": 2.3, "hole_masses_by_direction_mₑ": {"along c": 0.83, "along b": 10, "normal to the bc plane": 30}, "hole_density_of_states_mass_mₑ": 5.7, "effective_density_of_valence_states_at_300_K_per_cm3": 3.5e+20, "valence_top_at": "near k = (0, 0.57, 0)", "distance_to_the_next_valence_band_eV": 0.13}, "ground_state": {"method": "r²SCAN+rVV10", "program": "dft", "energy_above_hull_meV_per_atom": 39, "magnetic_order": "none"}, "notes_on_the_results": {"notes": ["The gap of these bands, 0.89 eV, is well under HSE06's with spin–orbit coupling, 1.56, so their edges may be other states than the real ones, or have other shapes.", "The remaining notes are on the crystal's structure and ground state.", "The crystal lies 39 meV per atom above another structure of this formula, one built by analogy with a form of CsSbCl₆, in space group C2/c.", "At its size, the gap in r²SCAN+rVV10 is typically 20 to 40% too narrow, by our tests, and can be under half the real one."], "on_the_method": {"known_error": "These bands' gap is far from HSE06's, which our tests don't cover, and a light band's mass can then be off by a factor of two or more."}}, "run_times": {"this_property": ["r²SCAN+rVV10 single point with band energies, 6 runs (8 atoms, 72 k-points): from 4 s (bands at 53 k-points) to 8 s (bands at 320 k-points) on 16 vCPUs, summing to 39 s.", "r²SCAN+rVV10 single point with band energies (8 atoms, 72 k-points, bands at 1 k-point): 6 s on 4 vCPUs (AMD EPYC).", "BoltzTraP2, band interpolation and Boltzmann transport (8 atoms, 6 bands, 698 irreducible k-points): 21 s on 4 vCPUs (AMD EPYC).", "Together these used 12 vCPU-minutes."]}}